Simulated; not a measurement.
{"series": "Loss of OH from M(NMe2)2(OH)2 as a radical, in the gas", "what_changes": "the central atom, M", "about": "These values are gathered from the members' own records, and the series may have further members that aren't given here. A pair of members is compared in the methods that have both. The methods disagree on it if two put it in opposite orders, each by more than any stated margin, and it's otherwise too close to tell if one is within that margin. Signs are counted likewise. A percentage is null where the mean size is within the margin. Agreement between methods doesn't show that they're right.", "quantities": [{"quantity": "the reaction's enthalpy at 298 K, in kJ/mol", "methods_and_checks": [{"for": ["Ti(NMe2)2(OH)2", "Zr(NMe2)2(OH)2", "Hf(NMe2)2(OH)2"], "about": "Single points, in Gaussian bases, on PBE0-D3(BJ) structures, with shared vibrational and spin–orbit terms. CCSD(T) is in a triple-zeta basis, with MP2's correction to quadruple zeta. A member may never have been made. The check that follows covers only the members that are marked as within it. On 30 measured transition metals' bond enthalpies (nearly all to F, Cl or methyl, and none of them to Zr or Hf), ωB97M-V is off by a mean of 18 kJ/mol (4.8%), and passes the marks that were set beforehand."}, {"for": ["Si(NMe2)2(OH)2", "Ge(NMe2)2(OH)2"], "about": "Single points, in Gaussian bases, on PBE0-D3(BJ) structures, with shared vibrational and spin–orbit terms. CCSD(T) is in a triple-zeta basis, with MP2's correction to quadruple zeta. A member may never have been made. The check that follows covers only the members that are marked as within it. On 36 measured main-group bond enthalpies (nearly all to H, halogens or alkyls, and none of them to Ga or In), ωB97M-V is off by a mean of 10 kJ/mol (3.1%), and passes the marks that were set beforehand."}], "members": [{"member": "Ti(NMe2)2(OH)2", "ωB97M-V": 455.4, "PBE0-D3(BJ)": 453.5, "r²SCAN-D4": 475.9, "ωB97M(2)": 473.2, "CCSD(T)": 476.7}, {"member": "Zr(NMe2)2(OH)2", "ωB97M-V": 526.9, "PBE0-D3(BJ)": 505.5, "r²SCAN-D4": 505.4, "ωB97M(2)": 524.2, "CCSD(T)": 521.1}, {"member": "Hf(NMe2)2(OH)2", "ωB97M-V": 550.6, "PBE0-D3(BJ)": 527.8, "r²SCAN-D4": 529.5, "ωB97M(2)": 547.5, "CCSD(T)": 550.6}, {"member": "Si(NMe2)2(OH)2", "ωB97M-V": 568.0, "PBE0-D3(BJ)": 537.5, "r²SCAN-D4": 535.0, "ωB97M(2)": 564.5, "CCSD(T)": 563.1}, {"member": "Ge(NMe2)2(OH)2", "ωB97M-V": 430.6, "PBE0-D3(BJ)": 412.5, "r²SCAN-D4": 400.5, "ωB97M(2)": 439.1, "CCSD(T)": 439.9}], "agreement": {"margin": 4.0, "all methods": {"on_each_member's_sign": {"agree": 5, "disagree": 0}, "on_each_pair's_order": {"agree": 10, "disagree": 0}}, "PBE0-D3(BJ) against ωB97M-V": {"on_each_member's_sign": {"agree": 5, "disagree": 0}, "on_each_pair's_order": {"agree": 10, "disagree": 0}, "mean_difference": -18.9, "mean_absolute_difference_as_percent_of_the_mean_size": 3.7, "mean_absolute_difference_in_changes_between_members_as_percent_of_their_mean_size": 16.7}, "r²SCAN-D4 against ωB97M-V": {"on_each_member's_sign": {"agree": 5, "disagree": 0}, "on_each_pair's_order": {"agree": 10, "disagree": 0}, "mean_difference": -17.0, "mean_absolute_difference_as_percent_of_the_mean_size": 5.0, "mean_absolute_difference_in_changes_between_members_as_percent_of_their_mean_size": 31.4}, "ωB97M(2) against ωB97M-V": {"on_each_member's_sign": {"agree": 5, "disagree": 0}, "on_each_pair's_order": {"agree": 10, "disagree": 0}, "mean_difference": 3.4, "mean_absolute_difference_as_percent_of_the_mean_size": 1.4, "mean_absolute_difference_in_changes_between_members_as_percent_of_their_mean_size": 14.6}, "CCSD(T) against ωB97M-V": {"on_each_member's_sign": {"agree": 5, "disagree": 0}, "on_each_pair's_order": {"agree": 10, "disagree": 0}, "mean_difference": 3.98, "mean_absolute_difference_as_percent_of_the_mean_size": 1.6, "mean_absolute_difference_in_changes_between_members_as_percent_of_their_mean_size": 18.5}}}, {"quantity": "the length of the bond that breaks, in Å", "methods_and_checks": ["Relaxed in PBE0-D3(BJ), in the DFT code. On 33 measured gas-phase bond lengths, PBE0-D3(BJ) is off by a mean of 0.009 Å (0.5%), and passes the marks that were set beforehand."], "members": [{"member": "Ti(NMe2)2(OH)2", "PBE0-D3(BJ)": 1.829}, {"member": "Zr(NMe2)2(OH)2", "PBE0-D3(BJ)": 1.946}, {"member": "Hf(NMe2)2(OH)2", "PBE0-D3(BJ)": 1.936}, {"member": "Si(NMe2)2(OH)2", "PBE0-D3(BJ)": 1.651}, {"member": "Ge(NMe2)2(OH)2", "PBE0-D3(BJ)": 1.778}]}]}